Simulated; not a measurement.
{"subject": "Diffusion of one Si adatom on V(110)", "series": ["Adatoms on V(110), in which the adatom changes", "Si adatoms on metals' bcc (110) faces, in which the substrate's metal changes"], "substrate": "The cell has V₆₄ and one adatom, in 10.25 × 10.25 Å at 109°, and is 21.7 Å high. It was cut from the bcc crystal (a = 2.959 Å in PBEsol), with close-packed rows along x, and its lowest 32 atoms are held. The clean slab was relaxed in each semilocal method, also from one random shake, which found nothing lower by over 0.02 eV. No other reconstruction was tried, whatever the real face does.", "method": {"PBEsol": "Plane-wave PAW in the DFT code, with a cutoff of 420 eV (the middle of a smooth one), 3 × 3 k-points centred on Γ, Gaussian smearing of 0.15 eV extrapolated to zero, and a dipole correction. Sites and saddles were run without spin, unless a test of each found a lower magnetic state. Each site and saddle is converged to 0.03 eV/Å on DFT's own forces, and each saddle's DFT curvature along its path is negative or nearly zero, unless a doubt says otherwise. Forces had an SCF tolerance of 1e-6 eV an atom, which is looser than the default. Each energy had the default, and the program's search for lower electronic states. In a magnetic slab that search keeps the order of the slab's moments.", "r²SCAN+rVV10": "Converged in the same way at its own lattice constant (+0.6%), with a cutoff of 450 eV. PBEsol's points didn't give its barriers, so it had a search of its own, from those paths.", "RPBE": "Converged in the same way at its own lattice constant (+2.1%), with a cutoff of 420 eV. Its points began at PBEsol's, and it had no search of its own for other sites or paths.", "search": "The learned potential PET-OMat-S v1.0.0 and then PET-OMAD-S v1.0.0, corrected to this case's 16 PBEsol points, proposed the structures. From 6 unlike places it found 2 sites and traced 3 paths between sites, and 1 exchange with one surface atom, of which DFT followed the lowest if it came within about 0.6 eV of the hops. Every energy here is DFT's, but which sites a saddle joins, and the stability of each point in other directions, rest on that corrected potential. An exchange that DFT didn't follow can still end far below the adatom's lowest site.", "left_out": "The energies have no zero-point or thermal part, and no spin–orbit coupling. The cell is neutral, and the surface has no defects but those named."}, "known_errors": ["Against 87 measured barriers on flat faces, mostly of metals, r²SCAN+rVV10's median error is 26% (0.08 eV), more often too high than too low, which misses our mark of 20%. Between cases that share an adatom or a substrate and differ by over 0.1 eV, it has the right order in 169 of 186 pairs, with a mean error of 47% of the mean difference. The measurements have errors too, and those of different laboratories sometimes differ severalfold. On the 67 that all three have, the median errors are 25% in r²SCAN+rVV10, 26% in PBEsol and 19% in RPBE.", "Against 26 measured adsorption energies of metal atoms, nearly all on metals, r²SCAN+rVV10's median error is 26% (0.53 eV; always guessing the measured median gives 15%), and it binds too strongly in 21. That misses our mark of 10%.", "A harder search from other starts, begun on another potential, was made for 24 random cases of this sort. It changed none of 31 barriers by over 0.03 eV, and 2 more had a value in only one of the searches. Rearranged structures are only met by chance, and it met one over 0.1 eV below the usual search's lowest in 1 of those cases. In one its lowest site was 1.6 eV (20%) higher.", "In 15 random cases on flat metals, two more layers with a finer k-mesh and more vacuum changed barriers by a mean of 0.01 eV (2% of their mean size) and at most 0.03 eV, and adsorption energies by a mean of 0.04 eV (1% or less of their mean size) and at most 0.14 eV. In 1 case the larger cell gave no barrier. In one more the two cells' lowest sites were unlike structures, 2.8 eV apart.", "In 11 random cases on flat metals, a wider cell changed barriers by a mean of 0.01 eV (3% of their mean size) and at most 0.07 eV, and adsorption energies by a mean of 0.04 eV (1% of their mean size) and at most 0.11 eV. In one more the two cells' lowest sites were unlike structures, 1.1 eV apart."], "meanings": "An adsorption energy is from the clean slab and the free atom, and is negative where the atom binds. A barrier for hopping is the highest saddle on the lowest route that was found from the adatom's lowest site to a copy of it, less that site's energy. A structure counts as rearranged, and not as a site, if an atom of the slab has left its place, or if the adatom lies over 2 Å below where it would touch the slab from above (by covalent radii).", "doubts": ["Some of these results are doubtful; see the notes after them."], "energies_eV": {"barrier for hopping, in the easiest direction": {"PBEsol": 0.219, "r²SCAN+rVV10": 0.37, "RPBE": 0.259}, "adsorption energy": {"PBEsol": -5.439, "r²SCAN+rVV10": -5.214, "RPBE": -4.74}}, "agreement_between_methods": ["The barrier for hopping spans 0.151 eV among these 3 methods, or 53% of their mean size.", "The adsorption energy spans 0.699 eV among these 3 methods, or 14% of their mean size.", "The separate search in r²SCAN+rVV10 found the directions unlike, with a barrier of 0.411 eV in any but the easiest.", "They agree on the sign of each energy that more than one of them gives."], "rates_per_second": {"about": "At 25, 100, 250 and 400 °C, for crossing one copy of that saddle from the site that its barrier counts from, by transition-state theory with no tunnelling or recrossing. Every method takes PBEsol's prefactors, which treat the adatom alone, on a held slab, as a quantum harmonic oscillator. The prefactors haven't been checked against measurements, and an error of 0.1 eV in a barrier changes a rate 49-fold at 25 °C and 5.6-fold at 400 °C.", "hopping, in the easiest direction": {"prefactor": "5.5e12, 5.4e12, 5.4e12, 5.4e12 (from vibrations of 5.0, 8.1 and 9.1 THz at the site, and 7.4 and 9.3 THz across the saddle)", "PBEsol": "1.1e9, 6.0e9, 4.2e10, 1.2e11", "r²SCAN+rVV10": "3.1e6, 5.5e7, 1.5e9, 9.1e9", "RPBE": "2.3e8, 1.7e9, 1.7e10, 6.2e10", "fastest_over_slowest": "3.6e2, 1.1e2, 28, 14"}}, "routes_in_PBEsol": {"barrier for hopping, in the easiest direction": "Routes of this height span the whole plane. On the corrected potential one of them has 2 moves, of 1.3 and 1.3 Å, and advances by (2.6, 0.0) Å."}, "sites_and_saddles_in_PBEsol": {"lowest site": {"place": "a long bridge (the lattice's own site)", "nearest_neighbours_A": "2 V at 2.34, 2 V at 2.60", "height_over_the_clean_slab's_outermost_atom_A": 1.57, "most_displaced_atom_of_the_slab": "V, by 0.19 Å", "adatom's_Bader_charge_e": -0.69, "adatom's_Hirshfeld_moment_muB": 0.0, "change_in_the_work_function_eV": -0.01, "atoms_around_the_adatom_A": "Si 0.00 0.00 0.00; V -0.96 -1.35 -1.64; V 0.96 1.35 -1.65; V -1.76 1.24 -1.47; V 1.76 -1.24 -1.47; V 0.00 0.00 -3.53; V 3.44 1.17 -1.53; V -0.04 3.64 -1.54; V 0.04 -3.63 -1.54; V -3.44 -1.17 -1.54"}, "saddle of the hop": {"energy_over_the_lowest_site_eV": 0.219, "place": "a short bridge", "nearest_neighbours_A": "1 V at 2.33, 1 V at 2.34, 1 V at 2.75, 1 V at 2.78", "height_over_the_clean_slab's_outermost_atom_A": 1.67, "most_displaced_atom_of_the_slab": "V, by 0.27 Å", "adatom's_Bader_charge_e": -0.64, "adatom's_Hirshfeld_moment_muB": 0.0, "change_in_the_work_function_eV": -0.03, "adatom's_rough_share_of_the_motion_along_the_path": 0.9, "atoms_around_the_adatom_A": "Si 0.00 0.00 0.00; V -0.51 1.43 -1.77; V 0.56 -1.43 -1.77; V -1.97 -1.14 -1.54; V 2.01 1.14 -1.54; V -3.01 1.24 -1.64; V 3.05 -1.24 -1.64; V -1.26 -0.01 -3.63; V 1.31 0.01 -3.63; V -1.31 -3.56 -1.63; V 1.36 3.56 -1.63"}}, "in_the_other_searches": {"r²SCAN+rVV10": {"lowest site": {"place": "a long bridge (the lattice's own site)", "nearest_neighbours_A": "1 V at 2.34, 1 V at 2.39, 1 V at 2.60, 1 V at 2.61", "size_of_the_adatom's_moment_muB": 0.01}, "saddle of the easiest hop": {"place": "a short bridge", "nearest_neighbours_A": "1 V at 2.34, 1 V at 2.37, 1 V at 2.76", "size_of_the_adatom's_moment_muB": 0.01}}}, "clean_surface": {"work_function_eV": {"PBEsol": 4.88, "r²SCAN+rVV10": 4.93, "RPBE": 4.61}, "top_layer's_d_band_centre_from_the_Fermi_level_eV": {"PBEsol": {"V": 0.76}}, "largest_Hirshfeld_moment_of_an_atom_muB": {"PBEsol": 0.0, "r²SCAN+rVV10": 1.69, "RPBE": 0.61}}, "free_atom": {"moment_muB": {"PBEsol": 2.0, "r²SCAN+rVV10": 2.0, "RPBE": 2.0}}, "notes_on_the_results": {"doubts": ["The clean slab is magnetic in r²SCAN+rVV10 (up to 1.69 μB on an atom) and RPBE (up to 0.61 μB on an atom), but not in PBEsol. That magnetism may be an error of the functional, which its values then carry."]}, "run_times": ["r²SCAN+rVV10 relaxation of a bulk metal in the DFT code (1 atoms): 10 s on 8 vCPUs (AMD EPYC).", "r²SCAN+rVV10 relaxation of a clean slab (64 atoms): 3,314 s on 16 vCPUs (AMD EPYC).", "PBEsol relaxation of a bulk metal in the DFT code (1 atoms): 11 s on 8 vCPUs (AMD EPYC).", "PBEsol relaxation of a clean slab, 2 runs (64 atoms): 143 to 254 s each on 16 vCPUs (AMD EPYC).", "search for sites and paths on the learned potential PET-OMat-S v1.0.0 (65 atoms): 79 s on 8 vCPUs (Intel Xeon).", "PBEsol single points that steer the search in the DFT code, 2 runs (65 atoms): 10 to 14 s each on one H100.", "search for sites and paths on the learned potential PET-OMAD-S v1.0.0, corrected to the DFT points so far, 8 runs (65 atoms): 104 to 798 s each on 8 vCPUs (AMD EPYC, Intel Xeon).", "PBEsol points that settle a minimum, and its search for lower states, in the DFT code, 2 runs (65 atoms): 35 to 37 s each on one H100.", "PBEsol points that settle a saddle, and its search for lower states, in the DFT code (65 atoms): 45 s on one H100.", "PBEsol single point of a clean slab, with the search for lower states, in the DFT code (64 atoms): 211 s on 16 vCPUs (AMD EPYC).", "PBEsol states of a free atom in the DFT code (1 atoms): 39 s on 8 vCPUs (AMD EPYC).", "PBEsol single points for the adatom's vibrations in the DFT code, 2 runs (65 atoms): 18 to 21 s each on one H100.", "r²SCAN+rVV10 single point of a clean slab, with the search for lower states, in the DFT code (64 atoms): 367 s on 16 vCPUs (AMD EPYC).", "r²SCAN+rVV10 states of a free atom in the DFT code (1 atoms): 172 s on 8 vCPUs (AMD EPYC).", "r²SCAN+rVV10 points that settle a minimum, and its search for lower states, in the DFT code, 5 runs (65 atoms): 45 to 81 s each on one H100.", "r²SCAN+rVV10 points that settle a saddle, and its search for lower states, in the DFT code, 8 runs (65 atoms): 49 to 89 s each on one H100.", "r²SCAN+rVV10 single points that steer the search in the DFT code, 10 runs (65 atoms): 15 to 30 s each on one H100.", "search for sites and paths on the learned potential PET-OMAD-S v1.0.0, corrected to the DFT points so far (65 atoms): 258 s on 16 vCPUs (Intel Xeon).", "RPBE relaxation of a bulk metal in the DFT code (1 atoms): 10 s on 8 vCPUs (AMD EPYC).", "RPBE relaxation of a clean slab, 2 runs (64 atoms): 353 to 383 s each on 16 vCPUs (AMD EPYC).", "RPBE single point of a clean slab, with the search for lower states, in the DFT code (64 atoms): 347 s on 16 vCPUs (AMD EPYC).", "RPBE states of a free atom in the DFT code (1 atoms): 31 s on 8 vCPUs (AMD EPYC).", "RPBE points that settle a minimum, and its search for lower states, in the DFT code, 2 runs (65 atoms): 53 to 84 s each on one H100.", "RPBE points that settle a saddle, and its search for lower states, in the DFT code (65 atoms): 45 s on one H100."]}